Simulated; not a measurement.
{"formula": "Cs2AcBiS4", "space_group": "P2/m", "property": "spin–orbit splittings at the band edges", "method": {"name": "r²SCAN with spin–orbit coupling", "program": "dft", "known_error": "In our tests on 11 semiconductors with no atom heavier than tellurium, r²SCAN's split-off energies were typically 5% under the measured ones (in Carrier and Wei, arXiv:cond-mat/0403409), while its gaps are usually too narrow, and its spin splittings have had only one test against measurement (Sakano et al., arXiv:1205.3005)."}, "notes": ["The bands, and so the gap, were made self-consistent with spin–orbit coupling, with no atom moved.", "The crystal has an inversion, which with time reversal keeps every level twofold, so no band's spins are split.", "Coordinates of k are in the reciprocal axes of the conventional cell.", "The remaining notes are on the crystal's structure and ground state.", "Without spin–orbit coupling, the gap in r²SCAN+rVV10 of a compound of Pb, Bi or Po can be far wider than the real one, as it is in PbTe and Bi₂Te₃.", "With spin–orbit coupling a gap in r²SCAN+rVV10 is usually too narrow, so it needn't be nearer the real one than the gap without."], "structure": {"cell": {"a": 7.442, "b": 4.314, "c": 8.434, "beta": 107.17}, "sites": [["Cs", "1a", 0, 0, 0], ["Cs", "1e", 0.5, 0.5, 0], ["Bi", "1f", 0, 0.5, 0.5], ["Ac", "1g", 0.5, 0, 0.5], ["S", "2m", 0.2208, 0, 0.6919], ["S", "2n", 0.2575, 0.5, 0.3049]], "relaxed_in": "r²SCAN+rVV10", "starting_structure": "a calculated one from the Alexandria database"}, "values": {"r²SCAN_gap_without_the_coupling_eV": 2.17, "r²SCAN_gap_with_the_coupling_eV": 1.73, "valence_top_at": "zone-boundary point k = (0, 0.5, 0.5)", "conduction_bottom_at": "zone-boundary point k = (0, 0, 0.5)", "valence_spin_splitting_meV": 0, "valence_spin_splitting_coefficient_α_eV_Å": 0, "conduction_spin_splitting_meV": 0, "conduction_spin_splitting_coefficient_α_eV_Å": 0}, "ground_state": {"method": "r²SCAN+rVV10", "program": "dft", "energy_above_hull_meV_per_atom": 8, "magnetic_order": "none"}, "notes_on_the_results": {"notes": ["Without the coupling, neither edge is a threefold level that lies clear of the other bands, so no split-off energy is given."]}, "run_times": {"this_property": ["r²SCAN single point, 2 runs (8 atoms): 6 s (36 k-points) and 16 s (144 k-points) on 4 vCPUs (AMD EPYC).", "r²SCAN single point with band energies, 2 runs (8 atoms, 36 k-points): 10 s (bands at 34 k-points) and 19 s (bands at 98 k-points) on 4 vCPUs (AMD EPYC).", "r²SCAN+SOC single point with band energies (8 atoms, 36 k-points, with a search for the band edges over many further k-points): 3.7 min on 16 vCPUs (Intel Xeon).", "Together these used 63 vCPU-minutes."]}}